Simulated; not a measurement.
{"formula": "BaSnRuO6", "space_group": "P-31c", "property": "Mössbauer parameters", "of": {"nucleus": "99Ru"}, "method": {"name": "r²SCAN", "program": "dft", "known_error": "In our tests its isomer shifts missed 11 measured ones by 0.06 mm/s on average, of a range of 1.9."}, "notes": ["The parameters are for atoms at rest. Velocities are for the γ ray of 89.4 keV. The coupling is eQVzz, for the excited level's tabulated quadrupole moment Q of +231 mb (Stone, IAEA, INDC(NDS)-0833, 2021).", "The hyperfine field rests on the calculated magnetic order, leaves out its orbital and dipolar parts, which can be as large, and isn't given as a value. In our tests on two oxides, with parallel spins, it was 0.9 and 2.9 times the measured one.", "The isomer shift is against Ru metal, from the density at the nucleus by a straight line that is fitted to the measured shifts of 11 sites. Four of those are complex ions, which we calculated in salts of our own choice. We haven't compared this nucleus's calculated couplings with measured ones.", "Spin–orbit coupling is left out, which can move the gradients at and beside Sn. In our tests it moved some heavy elements' by next to nothing, and Bi's in Bi₂Se₃ by over half.", "The gradients are those of the magnetic state, whose order, uneven filling of the orbitals or slight distortion can give a site a gradient or an asymmetry that the structure's symmetry forbids.", "The gradient at Ru depends on how its open d shell is filled, which spin–orbit coupling, left out here, can change. In our tests on four salts of Fe with nearly degenerate d orbitals, the splittings were mostly 1.6 to 3 times too large.", "The remaining notes are on the crystal's structure and ground state.", "The magnetic orders were compared without spin–orbit coupling, which is strong on Ru, and can change which is lowest.", "r²SCAN can choose the wrong magnetic order, or give one to a crystal that really has none."], "caution": "The crystal's structure or ground state is in some doubt; see the notes after the results.", "structure": {"cell": {"a": 5.354, "c": 11.311}, "sites": [["Ba", "2b", 0, 0, 0], ["Sn", "2c", "1/3", "2/3", 0.25], ["Ru", "2d", "2/3", "1/3", 0.25], ["O", "12i", 0.0203, 0.4035, 0.6513]], "relaxed_in": "r²SCAN", "starting_structure": "a calculated one from the Alexandria database"}, "values": {"sites": {"Ru": {"isomer_shift_mm_per_s": 0.31, "quadrupole_coupling_mm_per_s": -1.03, "Vzz_1e21_V_per_m2": -13.3, "asymmetry": 0.09, "Vzz_axis": "at 72° to its shortest bond (to O)", "contact_hyperfine_field_T": null}}}, "ground_state": {"method": "r²SCAN", "program": "dft", "energy_above_hull_meV_per_atom": 86, "magnetic_order": "antiferromagnetic"}, "notes_on_the_results": {"notes": ["At Ru the calculation gives a contact hyperfine field of size 31.9 T.", "By Löwdin's projections, Ru's d orbitals hold 5.88 electrons, and dxy + dx²−y² − (dxz + dyz)/2 − dz² is −0.27, with z along the axis of Vzz. These counts move charge from anions to cations, so they compare only between sites with like neighbours, and to about 0.03 electron. A positive imbalance makes Vzz more positive, but uneven p orbitals, which aren't counted, often outweigh it.", "The remaining notes are on the crystal's structure and ground state.", "In its magnetic order, a distortion strains the crystal by up to 2.4% and shifts atoms by up to 0.06 Å, which is averaged out in the structure that is given.", "Without a U, the gap in r²SCAN of a compound with moments on an open d shell can be several times too narrow."]}, "run_times": {"this_property": ["r²SCAN single point with electric field gradients (36 atoms, 72 k-points, spin-polarised): 37 s on 16 vCPUs (AMD EPYC).", "r²SCAN single point (36 atoms, 72 k-points, spin-polarised): 54 s on 16 vCPUs (AMD EPYC).", "Together these used 24 vCPU-minutes."]}}